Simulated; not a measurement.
{"formula": "MgCoAl3", "space_group": "Pnma", "property": "plasma frequency and Fermi velocity", "method": {"name": "r²SCAN", "program": "The DFT code and BoltzTraP2 26.3.1", "known_error": "In our tests on 28 metals, its plasma frequencies missed the measured ones by 13% in the median and were mostly too high, most of all in the magnets Fe and FeSn, at 1.7 and 2.6 times the measured."}, "notes": ["BoltzTraP2 interpolated the bands from 1998 irreducible k-points. The sums over the Fermi surface are at 300 K, without spin–orbit coupling. The plasma frequency is Drude's, unscreened. All electrons are taken to have one mean free path λ, which isn't calculated. Correlations that make electrons heavier are left out.", "The remaining notes are on the crystal's structure and ground state.", "r²SCAN puts the magnetic metals Cr, Fe and Co too low in energy beside many of their compounds, so one that has been made can seem unstable, most of all where that element is among its competing phases."], "values": {"plasma_frequency_eV": 3.92, "rms_fermi_velocity_1e5_m_per_s": 4.02, "resistivity_times_mean_free_path_1e-16_ohm_m2": 13.8, "lowest_plasma_frequency_eV": 3.4, "highest_plasma_frequency_eV": 4.77, "resistivity_times_mean_free_path_along_best_axis_1e-16_ohm_m2": 9.73, "resistivity_times_mean_free_path_along_worst_axis_1e-16_ohm_m2": 17.9}, "structure": {"cell": {"a": 8.122, "b": 3.796, "c": 10.429}, "sites": [["Mg", "4c", 0.1731, 0.25, 0.0111], ["Co", "4c", 0.1445, 0.25, 0.6372], ["Al", "4c", 0.041, 0.25, 0.418], ["Al", "4c", 0.3255, 0.25, 0.2761], ["Al", "4c", 0.418, 0.25, 0.7206]], "relaxed_in": "r²SCAN", "starting_structure": "a calculated one from the Alexandria database"}, "ground_state": {"method": "r²SCAN", "program": "dft", "energy_above_hull_meV_per_atom": 114, "magnetic_order": "none"}, "notes_on_the_results": {"notes": ["The plasma frequency is 4.77 eV along b, 3.43 along c and 3.40 along a, with a root mean square of 3.92. On their own k-mesh, these sums have 0.58 states per eV and atom at the Fermi level.", "The resistivity times λ is 9.73 × 10⁻¹⁶ Ω m² along b, 16.9 along c and 17.9 along a, with a harmonic mean of 13.8."]}, "run_times": {"this_property": ["r²SCAN single point with band energies, 10 runs (20 atoms, 144 k-points): from 6 s (bands at 50 k-points) to 31 s (bands at 999 k-points) on 16 vCPUs, summing to 3.1 min.", "BoltzTraP2, band interpolation and Boltzmann transport, 5 runs (20 atoms, 11 bands): from 4 s (50 irreducible k-points) to 36 s (1,998 irreducible k-points) on 4 vCPUs (AMD EPYC), summing to 59 s.", "Together these used 53 vCPU-minutes."]}}